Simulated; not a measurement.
{"formula": "Zn2TiON2", "space_group": "Cmc2_1", "property": "piezoelectric response", "method": {"name": "r²SCAN, from the Berry phases and stresses of strained cells, the Born charges and the vibrations at Γ, at 0 K", "program": "dft", "known_error": "In our tests of r²SCAN on three crystals like wurtzite, d₃₃ was 2 to 20% from the measured one, and a soft crystal's coefficients, or those whose electrons' and atoms' parts largely cancel, can be much further off."}, "notes": ["The coefficients are the independent ones of one domain, in Voigt's notation, with x along a and y in the plane of a and b. e is for a held strain, and d for a free crystal. Both change sign in the inverted crystal.", "The remaining notes are on the crystal's structure and ground state.", "The gap in r²SCAN is typically 20 to 30% too narrow, by our tests."], "structure": {"cell": {"a": 9.656, "b": 5.635, "c": 5.343}, "sites": [["Zn", "8b", 0.1786, 0.1464, 0], ["Ti", "4a", 0, 0.3331, 0.4812], ["O", "4a", 0, 0.3497, 0.8424], ["N", "8b", 0.1566, 0.1797, 0.3675]], "relaxed_in": "r²SCAN", "starting_structure": "a calculated one, made by putting other elements into a structure from the Materials Project or the Crystallography Open Database and relaxing it with the learned potential PET-OMat"}, "values": {"largest_longitudinal_e_C_per_m2": 1.11, "largest_longitudinal_d_pC_per_N": 5.8, "largest_shear_d_pC_per_N": 10.7, "size_of_hydrostatic_d_pC_per_N": 2.7, "largest_longitudinal_g_mV_m_per_N": 54.1, "largest_thickness_coupling_k2_percent": 4.6, "largest_shear_thickness_coupling_k2_percent": 5.4, "largest_clamped_film_e31f_C_per_m2": 0.9, "largest_harvesting_figure_GPa": 8.1, "e_C_per_m2": {"e15": -0.06, "e24": -0.47, "e31": 0.47, "e32": -0.18, "e33": 1.11}, "d_pC_per_N": {"d15": -1.3, "d24": -10.3, "d31": 1.9, "d32": -5.1, "d33": 5.8}, "elastic_constants_GPa": {"C11": 185, "C12": 82.8, "C13": 91.4, "C22": 196, "C23": 111, "C33": 258, "C44": 45.3, "C55": 46.2, "C66": 48.1}}, "ground_state": {"method": "r²SCAN", "program": "dft", "energy_above_hull_meV_per_atom": 18, "magnetic_order": "none"}, "notes_on_the_results": {"notes": ["The longitudinal e is largest in size along c, at +1.11 C/m². Of that, −0.97 comes from the electrons with the atoms held, and +2.08 from the atoms' shifts.", "A plate's most nearly longitudinal thickness vibration has a coupling k² of up to 4.6%, with the plate's normal along c. Along it, the static permittivity with the cell held is 11.2, and the stiffness against stretching is 258 GPa. A shear thickness vibration's k² is up to 5.4%, with the normal along (x, y, z) = (0.00, 0.54, 0.84). Its motion is along (x, y, z) = (0.00, 0.90, −0.43), with an e of 0.55 C/m² in size and a stiffness at zero field of 53.6 GPa. The static permittivity along that normal is 11.2.", "In a film that its substrate holds in the plane, the transverse coefficient e₃₁,f, which is the charge on its faces for a stretch in the plane, is up to 0.90 C/m² in size, with the film's normal along (x, y, z) = (0.00, 0.89, 0.46). With that normal, e₃₁,f is +0.90 C/m² for a stretch along (x, y, z) = (0.00, −0.46, 0.89), against +0.34 for one across that. Of the +0.90, −0.87 comes from the electrons with the atoms held, and +1.77 from the atoms' shifts. The harvesting figure e₃₁,f²/ε is up to 8.1 GPa, with the normal along (x, y, z) = (0.00, 0.89, 0.46), where the film's relative permittivity is 11.3.", "In size, the largest longitudinal d is 5.8 pC/N, along c. The largest voltage coefficient g of a plate with electrodes on its faces, which is d over the free crystal's permittivity, both along its normal, is 54.1 mV m/N, along c. The largest shear coefficient of any cut is 10.7 pC/N in size, with the field along (x, y, z) = (0.00, 0.50, 0.86), and the shear in a plane that contains the field. The hydrostatic coefficient, which is the polarisation that an equal pressure on all sides gives, is 2.7 pC/N in size. For a field along the polar axis, in whichever sense gives the larger result, the least of the three principal strain coefficients is −5.1 pC/N."]}, "run_times": {"this_property": ["r²SCAN DFPT Γ-point phonons, permittivity and Born charges with their ground state (12 atoms, 5×5×5 k-mesh, further k-points of its own for the field's response): 55 s on 16 vCPUs (Intel Xeon).", "r²SCAN single point with Berry-phase polarisation, 7 runs (12 atoms, 5×5×5 k-mesh): 9 to 19 s each on 4 vCPUs (Intel Xeon), summing to 1.7 min.", "Together these used 21 vCPU-minutes."]}}